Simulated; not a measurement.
{"formula": "Li3MnTi2Se6", "space_group": "P-1", "property": "band gap", "method": {"name": "HSE06, without phonons or spin–orbit coupling", "program": "dft", "known_error": "In our tests on 44 magnetic insulators of 3d metals, HSE06 missed the measured gap, mostly an edge of absorption, by 0.7 eV on average, and was usually too wide."}, "notes": ["Whether the gap is direct is judged in the zone of the magnetic cell, which is twice as large as the crystal's primitive cell and folds its bands.", "HSE06 can hold up moments and open a false gap in a compound that is really a metal, as many with one d electron or a mixed valence are.", "The remaining notes are on the crystal's structure and ground state.", "r²SCAN can choose the wrong magnetic order, or give one to a crystal that really has none."], "values": {"band_gap_eV": 1.21, "gap_type": "indirect", "least_direct_gap_eV": 1.25}, "structure": {"cell": {"a": 6.468, "b": 6.468, "c": 6.72, "alpha": 71.08, "beta": 80.99, "gamma": 60.41}, "sites": [["Li", "1a", 0, 0, 0], ["Li", "2i", 0.3221, 0.3538, 0.0011], ["Mn", "1g", 0, 0.5, 0.5], ["Ti", "2i", 0.3475, 0.8465, 0.5009], ["Se", "2i", 0.0012, 0.2328, 0.2703], ["Se", "2i", 0.3423, 0.0759, 0.7466], ["Se", "2i", 0.3433, 0.576, 0.2712]], "relaxed_in": "r²SCAN", "starting_structure": "a calculated one from the Alexandria database"}, "ground_state": {"method": "r²SCAN", "program": "dft", "energy_above_hull_meV_per_atom": 17, "band_gap_eV": 0.4, "magnetic_order": "antiferromagnetic"}, "notes_on_the_results": {"notes": ["The remaining notes are on the crystal's structure and ground state.", "The crystal's relaxation began in space group C2/m with 12 atoms in the primitive cell, and didn't keep that symmetry."]}, "run_times": {"this_property": ["HSE06 single point with band energies (24 atoms, 18 k-points, bands at 7 k-points, spin-polarised): 83 s on 16 vCPUs (Intel Xeon)."]}}